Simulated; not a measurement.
{"formula": "CaNb2O6", "space_group": "C2/m", "property": "electronic permittivity and Born charges", "method": {"name": "HSE06 perturbation theory, with the ions held, on the structure from r²SCAN", "program": "dft", "known_error": "In our tests of HSE06 on 19 crystals without moments, the electronic permittivity was typically 2% from the measured one, and at worst 35% too low."}, "notes": ["The indices and the reflectance, at normal incidence, hold well below the gap and above the vibrations, and the polarisability is by Clausius and Mossotti's relation. A single permittivity is a mean over directions, and the single index and the reflectance follow from the mean electronic permittivity. The principal indices are listed lowest first, and the birefringence is their spread.", "Tensors have x along a and y in the plane of a and b, and a Born tensor is that of the atom at its site's listed position, with a row for each direction of the field. An element's sites are numbered in the structure's order.", "The structure's stability wasn't tested in HSE06.", "The remaining notes are on the crystal's structure and ground state.", "In a wide-gap oxide of Ti, V, Nb, Ta, Mo or W, the gap in r²SCAN is typically 0 to 15% below the measured edge of absorption, by our tests."], "values": {"electronic_permittivity": 3.75, "refractive_index": 1.94, "principal_refractive_indices": [1.824, 1.967, 2.011], "birefringence": 0.186, "reflectance_below_the_gap": 0.102, "electronic_polarisability_Å3_per_formula_unit": 14.2, "electronic_permittivity_tensor": [[3.94, 0, 0.25], [0, 3.87, 0], [0.25, 0, 3.43]], "born_charges_e": [{"site": "Ca", "mean": 2.74, "tensor": [[2.73, 0, -0.35], [0, 2.41, 0], [0.39, 0, 3.09]]}, {"site": "Nb", "mean": 5.54, "tensor": [[6.01, 0, 0.99], [0, 6.25, 0], [0.54, 0, 4.37]]}, {"site": "O1", "mean": -2.16, "tensor": [[-3.67, 0, -0.1], [0, -1.02, 0], [-0.13, 0, -1.8]]}, {"site": "O2", "mean": -2.66, "tensor": [[-1.89, 0, 0.53], [0, -4.88, 0], [0.56, 0, -1.21]]}, {"site": "O3", "mean": -2.09, "tensor": [[-1.81, 0, -1.24], [0, -1.56, 0], [-1.16, 0, -2.91]]}]}, "measured": ["Measured on CaNb2O6 (fersmite, Pbcn): refractive index 2.07 (at 589 nm, least principal value, natural mineral, about 6 wt% rare-earth oxides and 2 wt% TiO2).", "Measured on CaNb2O6 (Pbcn): refractive index 2.19 (along c, immersion in S-Se melts)."], "structure": {"cell": {"a": 9.99, "b": 3.816, "c": 7.229, "beta": 115.86}, "sites": [["Ca", "2a", 0, 0, 0], ["Nb", "4i", 0.1799, 0, 0.6305], ["O", "4i", 0.0182, 0, 0.6888], ["O", "4i", 0.2994, 0, 0.432], ["O", "4i", 0.3377, 0, 0.8804]], "relaxed_in": "r²SCAN", "starting_structure": "a calculated one from the Alexandria database"}, "ground_state": {"method": "r²SCAN", "program": "dft", "energy_above_hull_meV_per_atom": 16, "magnetic_order": "none"}, "notes_on_the_results": {"notes": ["The remaining notes are on the crystal's structure and ground state.", "The crystal lies 16 meV per atom above another structure of this formula, a measured one (COD 9000191) in space group Pbcn."]}, "run_times": {"this_property": ["HSE06 single point (9 atoms, 24 k-points): 7 s on 16 vCPUs (AMD EPYC).", "HSE06 DFPT permittivity and Born charges with their ground state, 2 runs (9 atoms): 5.2 min (24 k-points) and 9.2 min (100 k-points) on 16 vCPUs (AMD EPYC).", "Together these used 3.9 vCPU-hours."]}}